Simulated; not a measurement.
{"material": "Cu₃Au(111) on LaAlO₃(10−10) (rhombohedral perovskite structure)", "family": "metal films on oxides and halides", "design": {"metal": "Cu3Au(111)", "substrate": "LaAlO3(10-10)"}, "interface": "Cu₃Au(111) on LaAlO₃(10−10) (rhombohedral perovskite structure)", "metal_structure": "L1₂", "model": "A clean film on a clean face, at 0 K. It is strained to a common cell with at least six of its atoms to a layer, and never to a smaller one or a multiple of that, even where the two lattices match, so it usually meets the face at many different sites. The work of adhesion is the work to part them, or twice the metal's surface energy if that is less. The contact angle follows from it by the Young–Dupré equation.", "method": "r²SCAN+rVV10 with PAW at 450 eV, in the DFT code. The learned potential PET-MAD searched for the face's reconstruction and the film's placing, and DFT relaxed the lowest that it found, with the ceramic's lower half held and the film's outer layers rigid. There is no dipole correction. Each material's crystal and surface energy, and an insulator's band edges, were calculated once beforehand, and aren't among this design's timed runs.", "check_against_measurements": {"summary": "The work of adhesion was compared with published wetting, mostly read at second hand (Harding 1970, Ogino 1973, Li 1992, Gladkikh 2015, and others). Nearly all is of liquid drops, whose works were divided by 0.78, the median ratio of the liquids' measured tensions to the calculated surface energies. On 46 pairs, changes were 0.73 J/m² off, against 0.84 for predicting none, but changes of substrate alone were no better than predicting none, and Fe, Co and Ni on silica came out about 1 J/m² too low. So the least change is supported only for a change of metal. A single contact angle, fitted to all pairs, does better, at 0.60. Pairs that reacted in the laboratory were left out, though some are allowed here, such as Ti on MgO. The angle was not scored, and the height and the barrier are unchecked. Three pairs that were found later, on Y₂O₃ and BaTiO₃, were missed by 0.4 to 0.6 J/m², and leave those figures nearly as they are. Only 16 of the listed crystals were compared, so the rest are unchecked, as are films of Sb, Bi and compounds.", "properties": {"work of adhesion": {"bar": "missed, with an error in a change of 0.73 J/m² where at most 0.45 was allowed, and 73% of signs right where 80% were needed", "least_change_taken_as_resolved": "0.8 J/m²"}}, "failed": {"a work of adhesion's change between two substrates": "an error in a change of 0.68 J/m², against a bar of 0.45 and 0.60 for predicting no change"}}, "warnings": ["The film is perfectly ordered, and none of its elements is let gather at a face. Its contact angle is only formal."], "work_of_adhesion_J_per_m2": 0.9, "work_to_part_J_per_m2": 0.9, "work_to_part_before_sides_relax_J_per_m2": 1.06, "work_to_part_by_PET_MAD_J_per_m2": 0.58, "given_back_as_sides_relax_J_per_m2": {"film": 0.05, "ceramic": 0.11}, "contact_angle_degrees": 117, "metal_surface_energy_J_per_m2": 1.63, "ceramic_surface_energy_mean_of_both_faces_J_per_m2": 1.86, "first_layer_above_highest_ceramic_atom_angstrom": 1.92, "first_layer_to_nearest_ceramic_atom": {"Au–O": {"least_angstrom": 2.71, "mean_angstrom": 3.1, "film_atoms": 6, "film_atoms_near_the_least": 3, "near_means_within_angstrom": 0.35}, "Au–La": {"least_angstrom": 3.2, "mean_angstrom": 3.63, "film_atoms": 6, "film_atoms_near_the_least": 2, "near_means_within_angstrom": 0.35}, "Au–Al": {"least_angstrom": 3.48, "mean_angstrom": 3.96, "film_atoms": 6, "film_atoms_near_the_least": 4, "near_means_within_angstrom": 0.35}, "Cu–O": {"least_angstrom": 1.94, "mean_angstrom": 2.96, "film_atoms": 18, "film_atoms_near_the_least": 4, "near_means_within_angstrom": 0.35}, "Cu–La": {"least_angstrom": 3.06, "mean_angstrom": 3.78, "film_atoms": 18, "film_atoms_near_the_least": 4, "near_means_within_angstrom": 0.35}, "Cu–Al": {"least_angstrom": 3.28, "mean_angstrom": 4.02, "film_atoms": 18, "film_atoms_near_the_least": 6, "near_means_within_angstrom": 0.35}}, "in_the_top_angstrom_of_a_cell_of_the_bare_face": "2 O and 2 La", "area_angstrom2": 140.0, "film_principal_strains": [0.0187, -0.0422], "angle_as_laid_between_film_shortest_in_plane_bond_and_face_shortest_repeat_degrees": 0.0, "k_mesh": [5, 1, 1], "electron_barrier_with_HSE06_edges_eV": 2.04, "ceramic_HSE06_gap_on_its_mesh_eV": 5.29, "barrier_range_over_the_middle_atoms_eV": 0.41, "barrier_definition": "The bulk's HSE06 conduction edge, lined up on the electrostatic potential at the slab's middle atoms, less the slab's r²SCAN+rVV10 Fermi level. The range is the span of those atoms' line-ups. That span is between single sites of a thin, relaxed slab, and isn't the mean's error. In 173 test designs the innermost atoms alone moved the mean by at most about 0.25 eV.", "bulk_HSE06_and_r2SCAN_edges_seconds_on_16_CPUs": 36, "crystals": ["LaAlO₃ is indexed in R-3c, with a = 5.353 Å, c = 13.077 Å, as DFT relaxed it. It started from the Crystallography Open Database's entry 1521190, which PET-MAD relaxed first.", "Cu₃Au is indexed in Pm-3m, with a = 3.716 Å, as DFT relaxed it. It started from the Crystallography Open Database's entry 9013496, which PET-MAD relaxed first."], "structure_relaxed_by_PET_MAD": {"cell_angstrom": [[-2.028, 4.954, 0.0], [-24.205, -9.908, 0.0], [0.0, 0.0, 29.201]], "elements": ["O", "O", "O", "O", "O", "O", "La", "La", "La", "La", "Al", "Al", "Al", "Al", "O", "O", "O", "O", "O", "O", "O", "O", "O", "O", "O", "O", "La", "La", "La", "La", "Al", "Al", "Al", "Al", "O", "O", "O", "O", "O", "O", "O", "O", "O", "O", "O", "O", "La", "La", "La", "La", "Al", "Al", "Al", "Al", "O", "O", "O", "O", "O", "O", "O", "O", "O", "O", "O", "O", "La", "La", "La", "La", "Al", "Al", "Al", "Al", "O", "O", "O", "O", "O", "O", "O", "O", "O", "O", "O", "O", "La", "La", "La", "La", "Al", "Al", "Al", "Al", "O", "O", "O", "O", "O", "O", "O", "O", "O", "O", "O", "O", "La", "La", "La", "La", "Al", "Al", "Al", "Al", "O", "O", "O", "O", "O", "O", "Cu", "Cu", "Cu", "Cu", "Cu", "Cu", "Cu", "Cu", "Cu", "Cu", "Cu", "Cu", "Cu", "Cu", "Cu", "Cu", "Cu", "Cu", "Au", "Au", "Au", "Au", "Au", "Au", "Cu", "Cu", "Cu", "Cu", "Cu", "Cu", "Cu", "Cu", "Cu", "Cu", "Cu", "Cu", "Cu", "Cu", "Cu", "Cu", "Cu", "Cu", "Au", "Au", "Au", "Au", "Au", "Au", "Cu", "Cu", "Cu", "Cu", "Cu", "Cu", "Cu", "Cu", "Cu", "Cu", "Cu", "Cu", "Cu", "Cu", "Cu", "Cu", "Cu", "Cu", "Au", "Au", "Au", "Au", "Au", "Au", "Cu", "Cu", "Cu", "Cu", "Cu", "Cu", "Cu", "Cu", "Cu", "Cu", "Cu", "Cu", "Cu", "Cu", "Cu", "Cu", "Cu", "Cu", "Au", "Au", "Au", "Au", "Au", "Au"], "positions_angstrom": [[-9.143, -3.412, 5.501], [-21.245, -8.366, 5.501], [-4.887, 3.45, 5.5], [-16.99, -1.504, 5.5], [-2.165, 1.704, 6.619], [-14.267, -3.25, 6.619], [-9.204, 1.975, 6.414], [-21.306, -2.979, 6.414], [-1.154, -0.43, 6.414], [-13.257, -5.385, 6.414], [-4.099, -1.662, 6.667], [-16.202, -6.616, 6.667], [-12.167, 0.79, 6.666], [-24.27, -4.164, 6.666], [-8.427, -0.256, 6.62], [-20.53, -5.211, 6.62], [-12.676, -0.862, 6.94], [-24.778, -5.816, 6.94], [-5.618, -0.837, 6.94], [-17.72, -5.791, 6.94], [-6.52, 1.701, 7.312], [-18.623, -3.254, 7.312], [-11.534, -3.302, 7.31], [-23.637, -8.256, 7.31], [-11.018, 1.032, 8.05], [-23.121, -3.922, 8.05], [-4.028, 1.285, 8.011], [-16.13, -3.669, 8.011], [-10.05, -1.262, 8.011], [-22.152, -6.216, 8.011], [-1.026, 2.49, 7.869], [-13.128, -2.465, 7.869], [-7.066, -0.016, 7.87], [-19.168, -4.97, 7.87], [-3.108, -1.03, 8.05], [-15.211, -5.984, 8.05], [-7.554, -1.738, 8.636], [-19.656, -6.692, 8.636], [-2.582, 3.373, 8.636], [-14.684, -1.581, 8.636], [-1.46, 0.888, 8.992], [-13.562, -4.066, 8.992], [-8.498, 0.82, 8.993], [-20.601, -4.134, 8.993], [-5.961, 0.223, 9.473], [-18.064, -4.731, 9.473], [-11.146, -4.558, 9.594], [-23.248, -9.512, 9.594], [-7.12, 2.866, 9.595], [-19.222, -2.089, 9.595], [-10.082, 1.654, 9.596], [-22.185, -3.3, 9.596], [-2.006, -0.817, 9.596], [-14.108, -5.771, 9.596], [-12.173, -1.861, 9.473], [-24.276, -6.816, 9.473], [-4.518, 2.408, 10.194], [-16.621, -2.546, 10.194], [-9.612, -2.408, 10.194], [-21.715, -7.362, 10.194], [-10.586, 0.063, 10.473], [-22.671, -4.894, 10.514], [-3.469, -0.026, 10.474], [-15.584, -4.994, 10.477], [-2.957, 4.343, 11.158], [-15.07, -0.599, 11.162], [-8.004, -0.388, 11.032], [-20.12, -5.339, 11.032], [-1.936, 2.1, 11.024], [-14.049, -2.867, 11.033], [-5.048, 0.814, 11.058], [-17.158, -4.136, 11.06], [-11.112, -1.646, 11.068], [-23.191, -6.612, 11.092], [-7.143, -2.724, 11.166], [-19.245, -7.647, 11.172], [-11.63, -3.35, 11.686], [-23.762, -8.313, 11.653], [-6.646, 1.616, 11.676], [-18.708, -3.264, 11.657], [-5.518, -0.773, 11.955], [-17.673, -5.692, 11.991], [-12.568, -0.883, 11.969], [-24.642, -5.818, 12.037], [-10.052, -1.385, 12.658], [-22.107, -6.444, 12.698], [-3.056, -1.218, 12.602], [-15.167, -6.195, 12.599], [-11.132, 1.204, 12.6], [-23.206, -3.776, 12.729], [-26.217, -4.934, 12.764], [-14.097, -0.041, 12.767], [-6.034, -2.463, 12.761], [-18.147, -7.391, 12.757], [-4.145, 1.417, 12.649], [-16.214, -3.564, 12.649], [-8.634, 0.785, 13.423], [-20.612, -4.165, 13.302], [-1.589, 0.826, 13.326], [-13.64, -4.127, 13.371], [-2.435, 3.36, 13.661], [-14.538, -1.622, 13.655], [-7.441, -1.601, 13.607], [-19.606, -6.591, 13.726], [-6.697, 2.761, 14.012], [-18.808, -2.159, 14.012], [-11.993, -2.168, 14.269], [-24.145, -6.987, 14.309], [-6.006, 0.509, 14.218], [-18.126, -4.446, 14.224], [-8.954, -0.851, 13.995], [-21.1, -5.701, 14.016], [-2.945, 1.727, 13.969], [-15.035, -3.251, 13.988], [-10.904, -4.249, 14.034], [-23.115, -9.08, 14.061], [-3.924, 1.082, 15.222], [-16.067, -3.84, 15.233], [-9.943, -1.482, 15.261], [-22.518, -5.324, 14.985], [-13.068, 0.659, 17.182], [-32.194, -10.022, 17.233], [-21.114, -2.688, 17.197], [-16.073, -3.456, 17.127], [-29.154, -6.018, 17.292], [-24.12, -6.9, 17.361], [-14.561, -1.332, 17.212], [-33.755, -12.035, 17.08], [-22.62, -4.77, 16.906], [-17.588, -5.523, 17.321], [-30.693, -7.975, 17.295], [-25.597, -8.842, 17.215], [-12.146, -1.667, 17.368], [-33.265, -7.501, 17.24], [-20.092, -5.101, 17.195], [-17.122, -0.901, 17.282], [-28.171, -8.406, 17.119], [-25.173, -4.266, 17.131], [-13.508, -3.802, 17.089], [-34.75, -9.542, 17.194], [-21.574, -7.224, 17.109], [-18.621, -3.012, 17.18], [-29.69, -10.495, 17.212], [-26.601, -6.356, 17.094], [-13.437, -2.393, 19.409], [-34.621, -8.092, 19.332], [-21.5, -5.659, 19.306], [-18.473, -1.547, 19.402], [-29.55, -8.952, 19.375], [-26.534, -4.85, 19.357], [-14.938, -4.425, 19.358], [-11.902, -0.264, 19.418], [-22.955, -7.736, 19.409], [-19.977, -3.616, 19.393], [-31.067, -11.008, 19.417], [-28.041, -6.915, 19.344], [-14.456, 0.121, 19.366], [-33.596, -10.618, 19.357], [-22.481, -3.231, 19.292], [-17.46, -4.019, 19.376], [-30.57, -6.478, 19.408], [-25.545, -7.298, 19.408], [-15.948, -1.975, 19.349], [-10.898, -2.766, 19.363], [-24.0, -5.244, 19.333], [-18.992, -6.101, 19.412], [-32.102, -8.545, 19.414], [-27.036, -9.367, 19.365], [-15.843, -0.461, 21.555], [-35.0, -11.195, 21.555], [-23.911, -3.764, 21.555], [-18.863, -4.589, 21.555], [-31.98, -7.066, 21.555], [-26.931, -7.892, 21.555], [-12.305, -3.351, 21.555], [-33.49, -9.13, 21.555], [-20.373, -6.654, 21.555], [-17.353, -2.525, 21.555], [-28.442, -9.956, 21.555], [-25.421, -5.828, 21.555], [-14.829, -2.938, 21.555], [-36.014, -8.718, 21.555], [-22.897, -6.241, 21.555], [-19.877, -2.112, 21.555], [-30.966, -9.543, 21.555], [-27.946, -5.415, 21.555], [-13.319, -0.874, 21.555], [-32.476, -11.608, 21.555], [-21.387, -4.176, 21.555], [-16.339, -5.002, 21.555], [-29.456, -7.479, 21.555], [-24.407, -8.305, 21.555], [-13.154, 0.64, 23.701], [-32.31, -10.094, 23.701], [-21.222, -2.663, 23.701], [-16.174, -3.488, 23.701], [-29.29, -5.965, 23.701], [-24.242, -6.791, 23.701], [-14.664, -1.424, 23.701], [-33.82, -12.158, 23.701], [-22.732, -4.727, 23.701], [-17.684, -5.552, 23.701], [-30.8, -8.03, 23.701], [-25.752, -8.855, 23.701], [-12.14, -1.837, 23.701], [-33.324, -7.617, 23.701], [-20.208, -5.14, 23.701], [-17.188, -1.011, 23.701], [-28.276, -8.442, 23.701], [-25.256, -4.314, 23.701], [-13.65, -3.901, 23.701], [-34.834, -9.681, 23.701], [-21.718, -7.204, 23.701], [-18.698, -3.076, 23.701], [-29.786, -10.507, 23.701], [-26.766, -6.378, 23.701]]}, "structure_relaxed_by_DFT": {"cell_angstrom": [[-2.028, 4.954, 0.0], [-24.205, -9.908, 0.0], [0.0, 0.0, 29.201]], "elements": ["O", "O", "O", "O", "O", "O", "La", "La", "La", "La", "Al", "Al", "Al", "Al", "O", "O", "O", "O", "O", "O", "O", "O", "O", "O", "O", "O", "La", "La", "La", "La", "Al", "Al", "Al", "Al", "O", "O", "O", "O", "O", "O", "O", "O", "O", "O", "O", "O", "La", "La", "La", "La", "Al", "Al", "Al", "Al", "O", "O", "O", "O", "O", "O", "O", "O", "O", "O", "O", "O", "La", "La", "La", "La", "Al", "Al", "Al", "Al", "O", "O", "O", "O", "O", "O", "O", "O", "O", "O", "O", "O", "La", "La", "La", "La", "Al", "Al", "Al", "Al", "O", "O", "O", "O", "O", "O", "O", "O", "O", "O", "O", "O", "La", "La", "La", "La", "Al", "Al", "Al", "Al", "O", "O", "O", "O", "O", "O", "Cu", "Cu", "Cu", "Cu", "Cu", "Cu", "Cu", "Cu", "Cu", "Cu", "Cu", "Cu", "Cu", "Cu", "Cu", "Cu", "Cu", "Cu", "Au", "Au", "Au", "Au", "Au", "Au", "Cu", "Cu", "Cu", "Cu", "Cu", "Cu", "Cu", "Cu", "Cu", "Cu", "Cu", "Cu", "Cu", "Cu", "Cu", "Cu", "Cu", "Cu", "Au", "Au", "Au", "Au", "Au", "Au", "Cu", "Cu", "Cu", "Cu", "Cu", "Cu", "Cu", "Cu", "Cu", "Cu", "Cu", "Cu", "Cu", "Cu", "Cu", "Cu", "Cu", "Cu", "Au", "Au", "Au", "Au", "Au", "Au", "Cu", "Cu", "Cu", "Cu", "Cu", "Cu", "Cu", "Cu", "Cu", "Cu", "Cu", "Cu", "Cu", "Cu", "Cu", "Cu", "Cu", "Cu", "Au", "Au", "Au", "Au", "Au", "Au"], "positions_angstrom": [[-9.143, -3.412, 5.501], [-21.245, -8.366, 5.501], [-4.887, 3.45, 5.5], [-16.99, -1.504, 5.5], [-2.165, 1.704, 6.619], [-14.267, -3.25, 6.619], [-9.204, 1.975, 6.414], [-21.306, -2.979, 6.414], [-1.154, -0.43, 6.414], [-13.257, -5.385, 6.414], [-4.099, -1.662, 6.667], [-16.202, -6.616, 6.667], [-12.167, 0.79, 6.666], [-24.27, -4.164, 6.666], [-8.427, -0.256, 6.62], [-20.53, -5.211, 6.62], [-12.676, -0.862, 6.94], [-24.778, -5.816, 6.94], [-5.618, -0.837, 6.94], [-17.72, -5.791, 6.94], [-6.52, 1.701, 7.312], [-18.623, -3.254, 7.312], [-11.534, -3.302, 7.31], [-23.637, -8.256, 7.31], [-11.018, 1.032, 8.05], [-23.121, -3.922, 8.05], [-4.028, 1.285, 8.011], [-16.13, -3.669, 8.011], [-10.05, -1.262, 8.011], [-22.152, -6.216, 8.011], [-1.026, 2.49, 7.869], [-13.128, -2.465, 7.869], [-7.066, -0.016, 7.87], [-19.168, -4.97, 7.87], [-3.108, -1.03, 8.05], [-15.211, -5.984, 8.05], [-7.554, -1.738, 8.636], [-19.656, -6.692, 8.636], [-2.582, 3.373, 8.636], [-14.684, -1.581, 8.636], [-1.46, 0.888, 8.992], [-13.562, -4.066, 8.992], [-8.498, 0.82, 8.993], [-20.601, -4.134, 8.993], [-5.961, 0.223, 9.473], [-18.064, -4.731, 9.473], [-11.146, -4.558, 9.594], [-23.248, -9.512, 9.594], [-7.12, 2.866, 9.595], [-19.222, -2.089, 9.595], [-10.082, 1.654, 9.596], [-22.185, -3.3, 9.596], [-2.006, -0.817, 9.596], [-14.108, -5.771, 9.596], [-12.173, -1.861, 9.473], [-24.276, -6.816, 9.473], [-4.518, 2.408, 10.194], [-16.621, -2.546, 10.194], [-9.612, -2.408, 10.194], [-21.715, -7.362, 10.194], [-10.595, 0.067, 10.488], [-22.676, -4.888, 10.522], [-3.468, -0.03, 10.488], [-15.584, -4.999, 10.492], [-2.96, 4.346, 11.16], [-15.069, -0.602, 11.166], [-8.015, -0.396, 11.045], [-20.131, -5.347, 11.043], [-1.957, 2.098, 11.034], [-14.07, -2.872, 11.045], [-5.052, 0.817, 11.061], [-17.164, -4.13, 11.063], [-11.115, -1.653, 11.068], [-23.196, -6.612, 11.084], [-7.144, -2.723, 11.166], [-19.25, -7.643, 11.176], [-11.63, -3.365, 11.673], [-23.773, -8.31, 11.645], [-6.656, 1.617, 11.662], [-18.719, -3.259, 11.649], [-5.524, -0.769, 11.964], [-17.69, -5.682, 11.997], [-12.576, -0.909, 11.986], [-24.651, -5.822, 12.031], [-10.05, -1.396, 12.658], [-22.099, -6.442, 12.68], [-3.048, -1.203, 12.632], [-15.162, -6.18, 12.63], [-11.116, 1.199, 12.627], [-23.195, -3.772, 12.742], [-26.217, -4.927, 12.755], [-14.098, -0.036, 12.763], [-6.026, -2.468, 12.753], [-18.148, -7.385, 12.754], [-4.147, 1.429, 12.646], [-16.218, -3.55, 12.648], [-8.638, 0.772, 13.411], [-20.629, -4.163, 13.298], [-1.589, 0.844, 13.321], [-13.642, -4.101, 13.357], [-2.469, 3.367, 13.648], [-14.587, -1.608, 13.666], [-7.451, -1.622, 13.598], [-19.62, -6.594, 13.731], [-6.694, 2.739, 14.006], [-18.812, -2.163, 14.004], [-12.009, -2.161, 14.264], [-24.158, -6.996, 14.274], [-6.004, 0.497, 14.232], [-18.138, -4.448, 14.231], [-8.954, -0.862, 13.991], [-21.112, -5.7, 14.01], [-2.952, 1.73, 13.968], [-15.045, -3.249, 13.993], [-10.908, -4.247, 14.026], [-23.121, -9.075, 14.047], [-3.908, 1.019, 15.192], [-16.057, -3.927, 15.204], [-9.958, -1.472, 15.246], [-22.543, -5.337, 14.949], [-13.092, 0.645, 17.148], [-32.222, -10.044, 17.234], [-21.138, -2.709, 17.164], [-16.093, -3.474, 17.093], [-29.193, -6.023, 17.243], [-24.146, -6.911, 17.33], [-14.579, -1.344, 17.167], [-33.776, -12.058, 17.066], [-22.641, -4.792, 16.876], [-17.6, -5.533, 17.298], [-30.714, -7.984, 17.258], [-25.615, -8.858, 17.202], [-12.166, -1.689, 17.346], [-33.278, -7.535, 17.178], [-20.116, -5.12, 17.2], [-17.137, -0.931, 17.236], [-28.202, -8.426, 17.083], [-25.195, -4.29, 17.106], [-13.534, -3.814, 17.076], [-34.78, -9.562, 17.161], [-21.598, -7.25, 17.107], [-18.641, -3.03, 17.148], [-29.725, -10.506, 17.197], [-26.635, -6.381, 17.077], [-13.456, -2.404, 19.373], [-34.642, -8.095, 19.289], [-21.519, -5.675, 19.286], [-18.488, -1.563, 19.356], [-29.571, -8.961, 19.339], [-26.552, -4.863, 19.321], [-14.952, -4.438, 19.31], [-11.923, -0.269, 19.369], [-22.974, -7.757, 19.362], [-19.987, -3.629, 19.351], [-31.09, -11.017, 19.374], [-28.061, -6.928, 19.295], [-14.469, 0.105, 19.326], [-33.621, -10.625, 19.321], [-22.496, -3.248, 19.279], [-17.474, -4.032, 19.337], [-30.592, -6.491, 19.363], [-25.562, -7.315, 19.368], [-15.962, -1.985, 19.305], [-10.92, -2.775, 19.327], [-24.019, -5.262, 19.298], [-19.006, -6.12, 19.37], [-32.127, -8.549, 19.371], [-27.056, -9.383, 19.321], [-15.842, -0.464, 21.487], [-34.998, -11.198, 21.487], [-23.91, -3.767, 21.487], [-18.862, -4.592, 21.487], [-31.978, -7.069, 21.487], [-26.93, -7.895, 21.487], [-12.304, -3.354, 21.487], [-33.488, -9.134, 21.487], [-20.372, -6.656, 21.487], [-17.352, -2.528, 21.487], [-28.44, -9.959, 21.487], [-25.42, -5.831, 21.487], [-14.828, -2.941, 21.487], [-36.012, -8.721, 21.487], [-22.896, -6.244, 21.487], [-19.876, -2.115, 21.487], [-30.964, -9.546, 21.487], [-27.944, -5.418, 21.487], [-13.318, -0.877, 21.487], [-32.474, -11.611, 21.487], [-21.386, -4.179, 21.487], [-16.338, -5.005, 21.487], [-29.454, -7.482, 21.487], [-24.406, -8.308, 21.487], [-13.152, 0.637, 23.632], [-32.309, -10.097, 23.632], [-21.22, -2.666, 23.632], [-16.172, -3.491, 23.632], [-29.289, -5.968, 23.632], [-24.241, -6.794, 23.632], [-14.662, -1.427, 23.632], [-33.819, -12.161, 23.632], [-22.731, -4.73, 23.632], [-17.682, -5.556, 23.632], [-30.799, -8.033, 23.632], [-25.751, -8.858, 23.632], [-12.138, -1.84, 23.632], [-33.323, -7.62, 23.632], [-20.206, -5.143, 23.632], [-17.186, -1.014, 23.632], [-28.275, -8.446, 23.632], [-25.255, -4.317, 23.632], [-13.648, -3.904, 23.632], [-34.833, -9.684, 23.632], [-21.717, -7.207, 23.632], [-18.696, -3.078, 23.632], [-29.785, -10.51, 23.632], [-26.765, -6.381, 23.632]]}, "run_times": ["search of a film's placings with PET-MAD (216 atoms): 180 s on 16 vCPUs (Intel Xeon).", "r²SCAN+rVV10 relaxation of a slab, 5 runs (96 to 216 atoms): 98 to 1,063 s each on 16 vCPUs (AMD EPYC).", "r²SCAN+rVV10 levels of a slab (216 atoms): 308 s on 16 vCPUs (Intel Xeon)."]}